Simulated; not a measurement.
{"formula": "LaNi9Zn2", "space_group": "P4/mbm", "property": "orbital make-up of the electronic states", "method": {"name": "r²SCAN, with Löwdin's projections of the states", "program": "our DFT code", "known_error": "In our tests on 61 crystals, our DFT code and VASP agreed within 0.05 eV on a centre and 1 point on a share nine times in ten, but another choice of orbitals often changes a share by 10 to 60% of itself, and typically moves a centre by 0.1 eV, or by 0.3 for an early metal's d and 0.7 for a metal's p."}, "notes": ["Our DFT code projects the states on free atoms' orbitals, made orthogonal by Löwdin's method, and our own script averages over energy, so counts and shares are approximate.", "A shell's centre is the mean energy of the middle 80% of its filled states, over all its element's atoms, and its marks are the means around their 10% and 90% points. Its count includes its share of the bonds, so a formally empty shell has one too.", "In our tests against measurement (in arXiv:1505.05245 and arXiv:2007.11150), r²SCAN put the d states of Zn and Cd 1.6 to 3.2 eV too high.", "Energies are from the Fermi level, and states are counted down to −12 eV, or −17 for La 5d and Zn 3d. A shell may have gaps between its marks, so its centre is a mean and needn't be a level. Weight in a distant band can pull a mark far out, and the centre too.", "Densities of states are of both spins, and are converged to about 5%, except beside narrow peaks and in dips. Those at the Fermi level are averaged over about 0.1 eV, so beside a steep edge they take in its tail.", "The rest of the states lies in shells that aren't named, such as most elements' outer s, or in no orbital, as between the atoms. Most metals' empty p shells aren't projected on, so their neighbours' counts and shares take in part of that weight.", "The d shell of La is wide enough to take in part of the neighbours' states, so its weight in the filled states and at the Fermi level can be too high.", "The f shell of La is empty in the free atom, so its count is mixed in from other states, and its weight in the filled states and at the Fermi level depends much on the projection.", "The remaining notes are on the crystal's structure and ground state.", "r²SCAN can give a metal moments that are too large, or that the real one lacks, and can choose the wrong order."], "values": {"filled_shells": {"La 5d": {"electrons_per_atom": 2.7, "centre_eV": -2.93, "lower_mark_eV": -5.8, "upper_mark_eV": -0.8}, "La 4f": {"electrons_per_atom": 0.2, "centre_eV": -1.95, "lower_mark_eV": -4.0, "upper_mark_eV": -0.5}, "Ni 3d": {"electrons_per_atom": 8.9, "centre_eV": -2.18, "lower_mark_eV": -3.9, "upper_mark_eV": -0.8}, "Zn 3d": {"electrons_per_atom": 10.0, "centre_eV": -7.34, "lower_mark_eV": -7.6, "upper_mark_eV": -7.0}}, "states_at_the_fermi_level_per_eV_per_atom": 0.85, "mean_states_per_eV_per_atom_in_ranges_from_the_fermi_level": {"−1.5 to 0 eV": 1.53, "−0.3 to 0 eV": 0.7, "0 to 0.3 eV": 1.07, "0 to 1.5 eV": 0.6}, "shares_at_the_fermi_level_percent": {"Ni 3d": 84, "La 5d": 3, "La 4f": 1, "the rest": 12}, "states_at_the_fermi_level_per_eV_per_atom_of_its_element": {"La 5d": 0.34, "La 4f": 0.06, "Ni 3d": 0.95, "Zn 3d": 0.009}}, "structure": {"cell": {"a": 8.069, "c": 4.735}, "sites": [["La", "2a", 0, 0, 0], ["Ni", "2c", 0, 0.5, 0.5], ["Ni", "8j", 0.0674, 0.2139, 0.5], ["Ni", "8k", 0.1774, 0.6774, 0.2449], ["Zn", "4g", 0.3841, 0.8841, 0]], "relaxed_in": "r²SCAN", "starting_structure": "a calculated one from the Alexandria database"}, "ground_state": {"method": "r²SCAN", "program": "our DFT code", "energy_above_hull_meV_per_atom": 25, "magnetic_order": "ferromagnetic"}, "notes_on_the_results": {"notes": ["Within 1.5 eV of the Fermi level the density of states, per eV and atom and averaged over about 0.1 eV, is highest (2.68) at −1.05 eV. Within 1.5 eV of the Fermi level it is lowest (0.40) at +1.45 eV."]}, "run_times": {"this_property": ["Our DFT code, r²SCAN single point with density of states (24 atoms, 200 k-points, 896-point k-mesh for the density of states, spin-polarised): 6.0 min on 16 vCPUs (Intel Xeon)."]}}